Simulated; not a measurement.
{"formula": "La5PdIn4", "space_group": "P4/mmm", "property": "electric field gradients and quadrupole couplings", "method": {"name": "r²SCAN", "program": "our DFT code", "known_error": "In our tests on 74 crystals, 83 quadrupole couplings of various elements lay typically 10% from the measured ones, and within 25% four times in five, though small ones can be far off."}, "notes": ["The gradients are for atoms at rest. Vzz is the tensor's principal value of largest size. A coupling is the size of eQVzz/h, for the isotope's tabulated quadrupole moment Q (Stone, IAEA, INDC(NDS)-0833, 2021). A site's number counts its element's sites in the structure's order.", "Spin–orbit coupling is left out, which can move the gradients at and beside In. In our tests it moved some heavy elements' by next to nothing, and Bi's in Bi₂Se₃ by over half.", "The gradient at Pd is what is left of large parts that cancel. In our repeats of gradients over 0.3 × 10²¹ V/m² that passed our other checks, our DFT code's and VASP's sizes differed by over a quarter at 3 of 36 sites of Pd and 12 of 55 of Pt.", "At La1, La2, La3 and Pd, a coarser mesh of k-points may change the gradient by up to a quarter, or by 0.04 × 10²¹ V/m² where it is small."], "values": {"sites": {"La1": {"Vzz_1e21_V_per_m2": -5.2, "asymmetry": 0.0, "isotope": "139La", "quadrupole_coupling_size_MHz": 25.9, "highest_NQR_line_MHz": 5.55}, "La2": {"Vzz_1e21_V_per_m2": -5.07, "asymmetry": 0.0, "isotope": "139La", "quadrupole_coupling_size_MHz": 25.3, "highest_NQR_line_MHz": 5.42}, "La3": {"Vzz_1e21_V_per_m2": -0.46, "asymmetry": 0.0, "isotope": "139La", "quadrupole_coupling_size_MHz": 2.27, "highest_NQR_line_MHz": 0.487}, "Pd": {"Vzz_1e21_V_per_m2": 0.97, "asymmetry": 0.0, "isotope": "105Pd", "quadrupole_coupling_size_MHz": 15.4, "highest_NQR_line_MHz": 4.63}, "In1": {"Vzz_1e21_V_per_m2": -10.6, "asymmetry": 0.0, "Vzz_axis": "along c", "isotope": "115In", "quadrupole_coupling_size_MHz": 198, "highest_NQR_line_MHz": 33.1}, "In2": {"Vzz_1e21_V_per_m2": -11.1, "asymmetry": 0.0, "Vzz_axis": "along c", "isotope": "115In", "quadrupole_coupling_size_MHz": 207, "highest_NQR_line_MHz": 34.5}}}, "structure": {"cell": {"a": 3.702, "c": 21.559}, "sites": [["La", "1a", 0, 0, 0], ["La", "2g", 0, 0, 0.2083], ["La", "2g", 0, 0, 0.4175], ["Pd", "1d", 0.5, 0.5, 0.5], ["In", "2h", 0.5, 0.5, 0.104], ["In", "2h", 0.5, 0.5, 0.3118]], "relaxed_in": "r²SCAN", "starting_structure": "a calculated one from the Alexandria database"}, "ground_state": {"method": "r²SCAN", "program": "our DFT code", "energy_above_hull_meV_per_atom": 48, "magnetic_order": "none"}, "notes_on_the_results": {"notes": ["By Löwdin's projections, In1's p orbital along the axis of Vzz holds 0.81 electrons, and the two across it 0.68 each on average; In2's p orbital along the axis of Vzz holds 0.83 electrons, and the two across it 0.68 each on average. These counts move charge from anions to cations, so they compare only between sites with like neighbours, and to about 0.03 electron. In our tests an imbalance of under 0.2 electron followed the gradient poorly."]}, "run_times": {"this_property": ["Our DFT code, r²SCAN single point with electric field gradients, 2 runs (10 atoms): 16 s (676 k-points) and 20 s (1,452 k-points) on 16 vCPUs (AMD EPYC).", "Our DFT code, r²SCAN single point (10 atoms, 507 k-points): 38 s on 4 vCPUs (AMD EPYC).", "Together these used 12 vCPU-minutes."]}}